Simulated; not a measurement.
{"formula": "HgAl2Te4", "space_group": "I-4", "property": "Seebeck coefficient against doping and temperature", "of": {"carriers": "holes"}, "method": {"name": "Boltzmann equation at a constant relaxation time, on HSE06's bands with spin–orbit coupling, as our own script fitted them to its levels and r²SCAN's", "program": "The DFT code and BoltzTraP2 26.3.1", "known_error": "In our only tests with gaps over 1 eV in r²SCAN, on three oxides and TiCoSb, whose gaps reach 2.2 eV, it fell short of all 14 measured coefficients, typically by a third."}, "notes": ["BoltzTraP2 interpolated the bands from 250 k-points that symmetry leaves distinct, and misses further points near the edges by about 1 meV.", "Each mass is that of one parabolic band with as many holes and the same conductivity or Seebeck coefficient.", "The values without an axis are for grains of all orientations side by side.", "While one sign of carrier conducts, the coefficient depends on how the relaxation time changes with energy, and not on its length. The second set of values has scattering in proportion to the density of states, which in doped crystals missed measurements by more, nearly always falling short, and sometimes had the wrong sign.", "Doping only moves the Fermi level in the static crystal's bands, which is crude at 10²¹ per cm³. Phonon drag and polarons are left out, and whether the crystal can be so doped or so heated isn't calculated.", "The remaining notes are on the crystal's structure and ground state.", "The gap in r²SCAN+rVV10 is typically 20 to 30% too narrow, by our tests.", "With spin–orbit coupling a gap in r²SCAN+rVV10 is usually too narrow, so it needn't be nearer the real one than the gap without."], "caution": "Some of these results are doubtful; see the notes after them.", "structure": {"cell": {"a": 6.176, "c": 11.795}, "sites": [["Hg", "2a", 0, 0, 0], ["Al", "2b", 0, 0, 0.5], ["Al", "2c", 0, 0.5, 0.25], ["Te", "8g", 0.2243, 0.2465, 0.6386]], "relaxed_in": "r²SCAN+rVV10", "starting_structure": "a calculated one from the Materials Project"}, "values": {"net_doping_per_cm3": [1e+18, 1e+19, 1e+20, 1e+21], "seebeck_coefficient_microvolt_per_K": {"300 K": [393, 221, 123, 48], "600 K": [570, 378, 213, 89], "900 K": [658, 462, 276, 120]}, "seebeck_coefficient_with_scattering_by_density_of_states_microvolt_per_K": {"300 K": [280, 104, 34, 18], "600 K": [422, 231, 90, 33], "900 K": [515, 320, 150, 49]}, "seebeck_coefficient_by_axis_microvolt_per_K": {"a": {"300 K": [383, 211, 119, 48], "600 K": [562, 370, 210, 87], "900 K": [653, 456, 271, 115]}, "c": {"300 K": [424, 249, 131, 49], "600 K": [589, 395, 222, 93], "900 K": [671, 474, 285, 128]}}, "conductivity_over_relaxation_time_1e18_per_ohm_m_s": {"300 K": [0.056, 0.49, 3.7, 30], "600 K": [0.039, 0.38, 3.5, 29], "900 K": [0.033, 0.33, 3.2, 27]}, "conductivity_over_relaxation_time_by_axis_1e18_per_ohm_m_s": {"a": {"300 K": [0.063, 0.55, 3.7, 30], "600 K": [0.041, 0.4, 3.5, 29], "900 K": [0.034, 0.34, 3.2, 26]}, "c": {"300 K": [0.041, 0.39, 3.5, 31], "600 K": [0.035, 0.35, 3.4, 30], "900 K": [0.032, 0.32, 3.2, 28]}}, "undoped_seebeck_coefficient_microvolt_per_K": {"900 K": -504}, "undoped_seebeck_coefficient_with_scattering_by_density_of_states_microvolt_per_K": {"900 K": -607}, "undoped_seebeck_coefficient_by_axis_microvolt_per_K": {"a": {"900 K": -577}, "c": {"900 K": -278}}, "undoped_conductivity_over_relaxation_time_1e18_per_ohm_m_s": {"900 K": 0.00018}, "undoped_conductivity_over_relaxation_time_by_axis_1e18_per_ohm_m_s": {"a": {"900 K": 0.00021}, "c": {"900 K": 0.00013}}, "undoped_carriers_of_each_sign_per_cm3": {"900 K": 1500000000000000.0}, "fermi_level_below_the_valence_band_top_eV": {"300 K": [-0.05, 0.02, 0.12, 0.32], "600 K": [-0.18, -0.06, 0.08, 0.3], "900 K": [-0.35, -0.17, 0.02, 0.28]}, "conductivity_mass_in_electron_masses": {"300 K": [0.51, 0.57, 0.77, 0.93], "600 K": [0.72, 0.74, 0.81, 0.97], "900 K": [0.85, 0.85, 0.89, 1.0]}, "seebeck_mass_in_electron_masses": {"300 K": [0.46, 0.53, 1.0, 1.6], "600 K": [0.91, 0.94, 1.2, 1.6], "900 K": [1.2, 1.2, 1.3, 1.5]}, "highest_power_factor_over_relaxation_time_1e10_W_per_m_K2_s": {"300 K": 7.2, "600 K": 24, "900 K": 40}, "doping_at_that_power_factor_per_cm3": {"300 K": 6e+20, "600 K": 7e+20, "900 K": 7e+20}, "seebeck_coefficient_at_that_power_factor_microvolt_per_K": {"300 K": 62, "600 K": 109, "900 K": 141}, "with_a_coefficient_of_at_least_100_microvolt_per_K": {"highest_power_factor_over_relaxation_time_1e10_W_per_m_K2_s": {"300 K": 6.6}, "doping_at_that_power_factor_per_cm3": {"300 K": 2e+20}, "seebeck_coefficient_at_that_power_factor_microvolt_per_K": {"300 K": 101}}, "gap_of_these_bands_eV": 1.69}, "ground_state": {"method": "r²SCAN+rVV10", "program": "dft", "energy_above_hull_meV_per_atom": 0, "magnetic_order": "none"}, "notes_on_the_results": {"notes": ["The bands are r²SCAN's, corrected by a fit to HSE06's own levels at 51 k-points. Near the edges the fit misses a point that is left out of it by about 2 meV, on average.", "The bands have a gap of 1.69 eV, against a gap of 1.29 eV in r²SCAN with spin–orbit coupling.", "Within 0.3 eV of their top, the valence bands have maxima at Γ (one valley) and at Γ (one valley, 0.13 eV lower).", "The undoped values hang on the gap, and the coefficient above all on the assumption that electrons and holes have the same relaxation time. At 900 K they hold only for a perfect crystal, since a real one's defects can outnumber so few carriers. At 900 K the coefficient can be tens of μV/K off, since the sums count no state over 18 kT from the Fermi level. At 300 and 600 K the gap is too wide for the sums to give them.", "The highest power factor is sought among the dopings of 10¹⁷ to 10²¹ per cm³ that give the coefficient the carriers' own sign, and leave the Fermi level within 0.5 eV of the gap. At 300 K its coefficient is under 100 μV/K in size, so the carriers' own conduction of heat would leave a poor thermoelectric."]}, "run_times": {"this_property": ["r²SCAN single point, 2 runs (7 atoms): 8 s (4×4×4 k-mesh) and 15 s (200 k-points) on 4 vCPUs (AMD EPYC).", "r²SCAN single point with band energies, 2 runs (7 atoms, 4×4×4 k-mesh): 12 s (bands at 26 k-points) and 19 s (bands at 62 k-points) on 4 vCPUs (AMD EPYC).", "r²SCAN+SOC single point with band energies, 5 runs (7 atoms, 4×4×4 k-mesh): from 9 s (bands at 12 k-points) to 35 s (bands at 113 k-points) on 16 vCPUs (AMD EPYC), summing to 1.7 min.", "r²SCAN+SOC single point with band energies, 2 runs (7 atoms, 4×4×4 k-mesh): 20 s (bands at 6 k-points) and 23 s (bands at 5 k-points) on 4 vCPUs (AMD EPYC).", "Gaussian-process model of a hybrid's correction to the bands, 3 runs: 1 s each on 4 vCPUs (AMD EPYC), summing to 3 s.", "HSE06+SOC single point with band energies, 2 runs (7 atoms, 16 k-points, light settings): 1.8 min (bands at 20 k-points) and 2.0 min (bands at 26 k-points) on 16 vCPUs (AMD EPYC).", "BoltzTraP2, band interpolation and Boltzmann transport (7 atoms, 14 bands, 250 irreducible k-points): 15 s on 4 vCPUs (AMD EPYC).", "BoltzTraP2, band interpolation and search for valleys (7 atoms, 14 bands, 250 irreducible k-points): 12 s on 4 vCPUs (AMD EPYC).", "Together these used 95 vCPU-minutes."]}}